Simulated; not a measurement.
{"formula": "HfNb2Se6", "space_group": "C2/m", "property": "relaxed structure and formation energy", "method": {"name": "r²SCAN+rVV10", "program": "dft", "known_error": "On layered crystals in our tests, it missed measured formation enthalpies by 0.08 eV per atom and volumes by 1.9% on average. Its competing phases and elements may have used any of our builds. Put on one zero, their energies agreed within 0.13 meV per atom in nine of ten, but about one magnetic run in fifty ended in another state."}, "notes": ["A learned potential took the relaxation's first steps, and DFT finished it. No distortion of lower symmetry was looked for, except any that an order of spins or orbitals brings, so the crystal may be unstable against one.", "The values with spin–orbit coupling rest on a further run, with no atom moved and the spins started along c. All the others leave it out.", "The hull is built from a list of measured and predicted phases of these elements, in the same method. Most of those were relaxed by a learned potential and then loosely by DFT, which in a few left the potential's cell as it was.", "In our tests the cohesive energies of 22 transition metals missed by 0.4 eV per atom on average, and a compound carries its elements' errors in proportion.", "The states at the Fermi level are averaged over about 0.1 eV.", "A label such as Se1 counts that element's sites, in the structure's order.", "The formation energy is relative to hcp Hf, bcc Nb and trigonal Se.", "Our list of phases has no other structure of this formula, so none was compared."], "caution": "Some of these results are doubtful; see the notes after them.", "values": {"formation_energy_eV_per_atom": -1.135, "energy_above_hull_meV_per_atom": 52, "cohesive_energy_eV_per_atom": 5.18, "band_gap_eV": 0.0, "states_at_fermi_level_per_eV_per_atom": 0.3, "unenhanced_sommerfeld_coefficient_mJ_per_K2_per_mol_of_atoms": 0.7, "density_g_per_cm3": 6.69, "volume_Å3_per_atom": 23.13, "magnetic_order": "antiferromagnetic", "kind_of_order_is_decided_in_this_method": true, "net_moment_μB_per_formula_unit": 0.0, "formation_energy_with_spin_orbit_eV_per_atom": -1.135, "band_gap_with_spin_orbit_eV": 0.0, "states_at_fermi_level_with_spin_orbit_per_eV_per_atom": 0.3, "dimensions_of_bonding": 2, "is_polar": false, "nearest_neighbours_Å": {"Nb–Se": 2.57, "Hf–Se": 2.63}, "neighbours": {"Hf": "6 Se (4 at 2.63 and 2 at 2.66 Å) [HfSe₆ octahedron, angles 86 to 94°]", "Nb": "6 Se at 2.57 to 2.68 Å and 2 Nb at 3.34 Å [NbSe₆ octahedron, angles 84 to 100°]", "Se1": "2 Nb at 2.63 Å and 1 Hf at 2.66 Å", "Se2": "3 Nb (1 at 2.57 and 2 at 2.60 Å)", "Se3": "2 Hf at 2.63 Å and 1 Nb at 2.68 Å"}, "shortest_distances_of_other_pairs_Å": {"Hf–Hf": 3.58, "Hf–Nb": 3.72}, "lowest_mixture_of_other_formulas": [{"formula": "NbSe2", "space_group": "P6_3/mmc", "share_of_atoms": 0.667, "formation_energy_eV_per_atom": -1.009, "structure_is_from": "the Materials Project"}, {"formula": "HfSe2", "space_group": "P-3m1", "share_of_atoms": 0.333, "formation_energy_eV_per_atom": -1.545, "structure_is_from": "the Materials Project"}], "energy_above_that_mixture_meV_per_atom": 52}, "structure": {"cell": {"a": 13.89, "b": 3.582, "c": 8.83, "beta": 108.61}, "sites": [["Hf", "2a", 0, 0, 0], ["Nb", "4i", 0.3251, 0, 0.6515], ["Se", "4i", 0.0306, 0, 0.3136], ["Se", "4i", 0.3123, 0, 0.3551], ["Se", "4i", 0.3557, 0, 0.967]], "relaxed_in": "r²SCAN+rVV10", "before_relaxation": {"source": "a calculated one from the Alexandria database", "space_group": "C2/m", "cell": {"a": 14.482, "b": 3.569, "c": 9.141, "beta": 111.73}, "sites": [["Hf", "2a", 0, 0, 0], ["Nb", "4i", 0.3258, 0, 0.6522], ["Se", "4i", 0.0321, 0, 0.3082], ["Se", "4i", 0.3094, 0, 0.36], ["Se", "4i", 0.3577, 0, 0.9622]]}}, "notes_on_the_results": {"notes": ["Through its 6 Se, Hf shares edges with 2 Hf and 4 Nb. Through its 6 Se, Nb shares edges with 2 Hf and 4 Nb.", "The strongest bonds, judged by their lengths, form layers, and the shortest contact between those is Se–Se at 3.64 Å.", "DFT often gives a metal weak moments that the real one lacks, so this one's may not be real.", "In its magnetic order, a distortion strains the crystal by up to 0.5% and shifts atoms by up to 0.06 Å, which is averaged out in the structure that is given. Before that averaging, Nb has 6 Se at 2.57 to 2.68 Å.", "Its electrons could fill whole bands, but these overlap the next by at least 0.70 eV."]}, "run_times": {"relaxation_and_ground_state": ["The learned potential PET-MAD, first guess at the structure, which DFT may not use (9 atoms): 8 s on 4 vCPUs (AMD EPYC).", "r²SCAN+rVV10 single point, 2 runs (9 atoms): 16 s (180 k-points, light settings) and 22 s (60 k-points, spin-polarised) on 4 vCPUs (AMD EPYC).", "r²SCAN+rVV10 single point, 15 runs (spin-polarised, light settings): from 10 s (9 atoms, 192 k-points) to 47 s (18 atoms, 90 k-points) on 16 vCPUs (AMD EPYC), summing to 6.7 min.", "r²SCAN+rVV10 relaxation, 5 runs: from 23 s (9 atoms, 480 k-points, 5 steps) to 2.4 min (18 atoms, 240 k-points, spin-polarised, 5 steps) on 16 vCPUs (AMD EPYC), summing to 6.1 min.", "r²SCAN+rVV10 single point, 2 runs (18 atoms, spin-polarised, light settings): 58 s (96 k-points) and 2.9 min (100 k-points) on 16 vCPUs (AMD EPYC).", "r²SCAN+rVV10 single point with band energies, 3 runs (18 atoms, 240 k-points, spin-polarised): from 90 s (bands at 38 k-points) to 2.0 min (bands at 292 k-points) on 16 vCPUs (AMD EPYC), summing to 5.1 min.", "r²SCAN+rVV10 single point with density of states (18 atoms, 48 k-points, 384-point k-mesh for the density of states, spin-polarised): 53 s on 16 vCPUs (AMD EPYC).", "r²SCAN+rVV10+SOC single point with density of states (18 atoms, 48 k-points, 384-point k-mesh for the density of states): 3.9 min on 16 vCPUs (AMD EPYC).", "Together these used 7.1 vCPU-hours."]}}